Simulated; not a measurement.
{"formula": "Ag2FeF5", "space_group": "Immm", "property": "electronic permittivity and Born charges", "method": {"name": "HSE06 perturbation theory, with the ions held, on the structure from r²SCAN+U (U = 2.5 eV on Fe), in its magnetic order and averaged over that order's domains", "program": "dft", "known_error": "In our tests of HSE06 on 15 magnetic insulators, beside four in which it gave no value or didn't finish, the electronic permittivity was typically 6% from the measured one, and no crystal's mean error was much over 10%, except in two compounds of Eu, whose values were 20 and 51% too high."}, "notes": ["The indices and the reflectance, at normal incidence, hold well below the gap and above the vibrations, and the polarisability is by Clausius and Mossotti's relation. A single permittivity is a mean over directions, and the single index and the reflectance follow from the mean electronic permittivity. The principal indices are listed lowest first, and the birefringence is their spread.", "Tensors have x along a and y in the plane of a and b, and a Born tensor is that of the atom at its site's listed position, with a row for each direction of the field. An element's sites are numbered in the structure's order.", "The structure's stability wasn't tested in HSE06.", "The remaining notes are on the crystal's structure and ground state.", "In our tests on five chlorides and bromides, the gap in r²SCAN with a U was up to 1.5 eV too narrow. We have tested no fluoride, whose gap may be several eV too narrow.", "r²SCAN+U can choose the wrong magnetic order, or give one to a crystal that really has none."], "values": {"electronic_permittivity": 2.82, "refractive_index": 1.68, "principal_refractive_indices": [1.664, 1.686, 1.69], "birefringence": 0.026, "reflectance_below_the_gap": 0.064, "electronic_polarisability_Å3_per_formula_unit": 9.92, "electronic_permittivity_tensor": [[2.77, 0, 0], [0, 2.84, 0], [0, 0, 2.86]], "born_charges_e": [{"site": "Ag", "mean": 1.4, "tensor": [[1.54, 0, 0], [0, 1.45, 0], [0, 0, 1.2]]}, {"site": "Fe", "mean": 3.57, "tensor": [[3.57, 0, 0], [0, 3.75, 0], [0, 0, 3.39]]}, {"site": "F1", "mean": -1.32, "tensor": [[-2.42, 0, 0], [0, -0.89, 0], [0, 0, -0.64]]}, {"site": "F2", "mean": -1.26, "tensor": [[-1.06, 0, 0], [0, -1.44, -0.38], [0, -0.22, -1.29]]}]}, "structure": {"cell": {"a": 3.91, "b": 5.593, "c": 10.06}, "sites": [["Ag", "4i", 0, 0, 0.3527], ["Fe", "2a", 0, 0, 0], ["F", "2b", 0, 0.5, 0.5], ["F", "8l", 0, 0.2433, 0.1355]], "relaxed_in": "r²SCAN+U (U = 2.5 eV on Fe)", "starting_structure": "a calculated one from the Alexandria database"}, "ground_state": {"method": "r²SCAN+U", "program": "dft", "energy_above_hull_meV_per_atom": 0, "magnetic_order": "antiferromagnetic"}, "notes_on_the_results": {"notes": ["The remaining notes are on the crystal's structure and ground state.", "The crystal's relaxation began in space group C2/c with 16 atoms in the primitive cell, and ended within 0.03 Å of the higher symmetry of space group Immm."]}, "run_times": {"this_property": ["HSE06 single point (16 atoms, 3×3×3 k-mesh, spin-polarised): 24 s on 16 vCPUs (AMD EPYC).", "HSE06 DFPT permittivity and Born charges with their ground state (16 atoms, 3×3×3 k-mesh, spin-polarised): 9.8 min on 32 vCPUs (AMD EPYC).", "Together these used 5.3 vCPU-hours."]}}